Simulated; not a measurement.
{"formula": "Tl3Cd2I7", "space_group": "Pbam", "property": "electric field gradients and quadrupole couplings", "method": {"name": "r²SCAN+rVV10", "program": "dft", "known_error": "In our tests on 74 crystals, 83 quadrupole couplings of various elements lay typically 10% from the measured ones, and within 25% four times in five, though small ones can be far off."}, "notes": ["The gradients are for atoms at rest. Vzz is the tensor's principal value of largest size. A coupling is the size of eQVzz/h, for the isotope's tabulated quadrupole moment Q (Stone, IAEA, INDC(NDS)-0833, 2021). A site's number counts its element's sites in the structure's order.", "Spin–orbit coupling is left out, which can move the gradients at and beside Tl and I. In our tests it moved some heavy elements' by next to nothing, and Bi's in Bi₂Se₃ by over half.", "We haven't compared a gradient at Tl1 and Tl2 with measurement, so the known error doesn't cover it.", "The remaining notes are on the crystal's structure and ground state.", "Without spin–orbit coupling, the gap in r²SCAN+rVV10 of a halide of Tl or Pb is typically about 10% too narrow.", "With spin–orbit coupling a gap in r²SCAN+rVV10 is usually too narrow, so it needn't be nearer the real one than the gap without."], "caution": "Some of these results are doubtful; see the notes after them.", "values": {"sites": {"Tl1": {"Vzz_1e21_V_per_m2": 2.45, "asymmetry": 0.2}, "Tl2": {"Vzz_1e21_V_per_m2": 4.23, "asymmetry": 0.54}, "Cd": {"Vzz_1e21_V_per_m2": -5.29, "asymmetry": 0.31}, "I1": {"Vzz_1e21_V_per_m2": -5.77, "asymmetry": 0.93, "Vzz_axis": "along c", "isotope": "127I", "quadrupole_coupling_size_MHz": 96.0, "highest_NQR_line_MHz": 25.7}, "I2": {"Vzz_1e21_V_per_m2": -31.4, "asymmetry": 0.61, "Vzz_axis": "at 90° to its shortest bond (to Cd)", "isotope": "127I", "quadrupole_coupling_size_MHz": 523, "highest_NQR_line_MHz": 148}, "I3": {"Vzz_1e21_V_per_m2": 14.1, "asymmetry": 0.39, "Vzz_axis": "towards a neighbouring Cd", "isotope": "127I", "quadrupole_coupling_size_MHz": 234, "highest_NQR_line_MHz": 68.2}, "I4": {"Vzz_1e21_V_per_m2": 28.9, "asymmetry": 0.02, "Vzz_axis": "towards a neighbouring Cd", "isotope": "127I", "quadrupole_coupling_size_MHz": 481, "highest_NQR_line_MHz": 144}}}, "structure": {"cell": {"a": 13.508, "b": 14.867, "c": 4.533}, "sites": [["Tl", "2a", 0, 0, 0], ["Tl", "4g", 0.1129, 0.3546, 0], ["Cd", "4h", 0.2253, 0.6051, 0.5], ["I", "2d", 0, 0.5, 0.5], ["I", "4g", 0.1513, 0.6989, 0], ["I", "4h", 0.075, 0.1802, 0.5], ["I", "4h", 0.2011, 0.9306, 0.5]], "relaxed_in": "r²SCAN+rVV10", "starting_structure": "a calculated one from the Materials Project"}, "ground_state": {"method": "r²SCAN+rVV10", "program": "dft", "energy_above_hull_meV_per_atom": 12, "magnetic_order": "none"}, "notes_on_the_results": {"notes": ["By Löwdin's projections, I2's p orbital along the axis of Vzz holds 1.88 electrons, and the two across it 1.79 each on average; I3's p orbital along the axis of Vzz holds 1.81 electrons, and the two across it 1.79 each on average; I4's p orbital along the axis of Vzz holds 1.73 electrons, and the two across it 1.81 each on average. These counts move charge from anions to cations, so they compare only between sites with like neighbours, and to about 0.03 electron. In our tests an imbalance of under 0.2 electron followed the gradient poorly.", "Where the asymmetry is near 1, Vzz's sign and axis say little.", "The remaining notes are on the crystal's structure and ground state.", "The ground state's band edges weren't searched for again with spin–orbit coupling, so its gap with that may be too wide."]}, "run_times": {"this_property": ["r²SCAN+rVV10 single point with electric field gradients (24 atoms, 60 k-points): 27 s on 16 vCPUs (AMD EPYC).", "r²SCAN+rVV10 single point (24 atoms, 60 k-points): 44 s on 16 vCPUs (AMD EPYC).", "Together these used 19 vCPU-minutes."]}}